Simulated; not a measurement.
{"formula": "HfTiMnRh", "space_group": "F-43m", "property": "orbital make-up of the electronic states", "method": {"name": "r²SCAN, with Löwdin's projections of the states", "program": "our DFT code", "known_error": "In our tests on 61 crystals, our DFT code and VASP agreed within 0.05 eV on a centre and 1 point on a share nine times in ten, but another choice of orbitals often changes a share by 10 to 60% of itself, and typically moves a centre by 0.1 eV, or by 0.3 for an early metal's d and 0.7 for a metal's p."}, "notes": ["Our DFT code projects the states on free atoms' orbitals, made orthogonal by Löwdin's method, and our own script averages over energy, so counts and shares are approximate.", "A shell's centre is the mean energy of the middle 80% of its filled states, over all its element's atoms, and its marks are the means around their 10% and 90% points. Its count includes its share of the bonds, so a formally empty shell has one too.", "Energies are from the Fermi level, and states are counted down to −12 eV, or −17 for Hf 5d and Ti 3d. A shell may have gaps between its marks, so its centre is a mean and needn't be a level. Weight in a distant band can pull a mark far out, and the centre too.", "Densities of states are of both spins, and are converged to about 5%, except beside narrow peaks and in dips. Those at the Fermi level are averaged over about 0.1 eV, so beside a steep edge they take in its tail.", "The rest of the states lies in shells that aren't named, such as most elements' outer s, or in no orbital, as between the atoms. Most metals' empty p shells aren't projected on, so their neighbours' counts and shares take in part of that weight.", "These states are calculated without spin–orbit coupling, which would split Hf 5d."], "structure": {"cell": {"a": 6.232}, "sites": [["Hf", "4a", 0, 0, 0], ["Ti", "4b", 0.5, 0.5, 0.5], ["Mn", "4c", 0.25, 0.25, 0.25], ["Rh", "4d", 0.75, 0.75, 0.75]], "relaxed_in": "r²SCAN", "starting_structure": "a calculated one from the Alexandria database"}, "values": {"filled_shells": {"Hf 5d": {"electrons_per_atom": 3.1, "centre_eV": -2.9, "lower_mark_eV": -4.8, "upper_mark_eV": -1.2}, "Ti 3d": {"electrons_per_atom": 2.8, "centre_eV": -2.34, "lower_mark_eV": -4.5, "upper_mark_eV": -0.9}, "Mn 3d": {"electrons_per_atom": 6.1, "centre_eV": -1.48, "lower_mark_eV": -3.2, "upper_mark_eV": -1.0}, "Rh 4d": {"electrons_per_atom": 8.2, "centre_eV": -3.9, "lower_mark_eV": -4.8, "upper_mark_eV": -2.3}}, "states_at_the_fermi_level_per_eV_per_atom": 0.24, "mean_states_per_eV_per_atom_in_ranges_from_the_fermi_level": {"−1.5 to 0 eV": 1.07, "−0.3 to 0 eV": 0.14, "0 to 0.3 eV": 0.65, "0 to 1.5 eV": 1.27}, "shares_at_the_fermi_level_percent": {"Ti 3d": 27, "Mn 3d": 21, "Rh 4d": 20, "Hf 5d": 16, "the rest": 16}, "states_at_the_fermi_level_per_eV_per_atom_of_its_element": {"Hf 5d": 0.15, "Ti 3d": 0.26, "Mn 3d": 0.2, "Rh 4d": 0.19}}, "ground_state": {"method": "r²SCAN", "program": "our DFT code", "energy_above_hull_meV_per_atom": 90, "magnetic_order": "none"}, "notes_on_the_results": {"notes": ["Within 1.5 eV of the Fermi level the density of states, per eV and atom and averaged over about 0.1 eV, is highest (2.84) at −1.45 eV. It stays above half of that from −1.68 to −0.93 eV, which reaches beyond those 1.5 eV. Within 1.5 eV of the Fermi level it is lowest (0.13) at −0.15 eV."]}, "run_times": {"this_property": ["Our DFT code, r²SCAN single point with density of states (4 atoms, 10×10×10 k-mesh, 18×18×18 k-mesh for the density of states): 38 s on 4 vCPUs (Intel Xeon)."]}}